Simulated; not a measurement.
{"formula": "Y4Zn3Al", "space_group": "Pmmm", "property": "relaxed structure and formation energy", "method": {"name": "r²SCAN", "program": "dft", "known_error": "On alloys and other crystals with few anions or none in our tests, it missed measured formation enthalpies by 0.05 eV per atom and volumes by 1.5% on average. Its competing phases and elements may have used any of our builds. Put on one zero, their energies agreed within 0.13 meV per atom in nine of ten, but about one magnetic run in fifty ended in another state."}, "notes": ["A learned potential took the relaxation's first steps, and DFT finished it. No distortion of lower symmetry was looked for, except any that an order of spins or orbitals brings, so the crystal may be unstable against one.", "The hull is built from a list of measured and predicted phases of these elements, in the same method. Most of those were relaxed by a learned potential and then loosely by DFT, which in a few left the potential's cell as it was.", "In our tests the cohesive energies of 22 transition metals missed by 0.4 eV per atom on average, and a compound carries its elements' errors in proportion.", "The states at the Fermi level are averaged over about 0.1 eV.", "A label such as Y1 counts that element's sites, in the structure's order.", "The formation energy is relative to hcp Y (ferromagnetic in r²SCAN, unlike the real metal; the moments lower that metal by about 40 meV per Y atom), hcp Zn and fcc Al.", "Our list of phases has no other structure of this formula, so none was compared."], "values": {"formation_energy_eV_per_atom": -0.404, "energy_above_hull_meV_per_atom": 5, "cohesive_energy_eV_per_atom": 3.47, "band_gap_eV": 0.0, "states_at_fermi_level_per_eV_per_atom": 0.74, "unenhanced_sommerfeld_coefficient_mJ_per_K2_per_mol_of_atoms": 1.74, "density_g_per_cm3": 5.25, "volume_Å3_per_atom": 22.9, "magnetic_order": "none", "dimensions_of_bonding": 3, "is_polar": false, "nearest_neighbours_Å": {"Y–Zn": 3.07, "Y–Al": 3.1}, "neighbours": {"Y1": "8 Zn (4 at 3.10 and 4 at 3.11 Å) and 6 Y (4 at 3.56 and 2 at 3.57 Å)", "Y2": "4 Zn at 3.08 Å, 4 Al at 3.10 Å and 6 Y (2 at 3.57 and 4 at 3.61 Å)", "Y3": "6 Zn (2 at 3.07 and 4 at 3.10 Å), 2 Al at 3.13 Å and 6 Y (2 at 3.56, 2 at 3.57 and 2 at 3.61 Å)", "Zn1": "8 Y (4 at 3.07 and 4 at 3.10 Å) [cube]", "Zn2": "8 Y (2 at 3.08, 4 at 3.10 and 2 at 3.11 Å)", "Al": "8 Y (4 at 3.10 and 4 at 3.13 Å)"}, "shortest_distances_of_other_pairs_Å": {"Zn–Al": 3.57, "Zn–Zn": 3.57, "Al–Al": 3.57}, "lowest_mixture_of_other_formulas": [{"formula": "YZn", "space_group": "Pm-3m", "share_of_atoms": 0.75, "formation_energy_eV_per_atom": -0.386}, {"formula": "YAl", "space_group": "Pbcm", "share_of_atoms": 0.25, "formation_energy_eV_per_atom": -0.479, "structure_is_by_analogy": true}], "energy_above_that_mixture_meV_per_atom": 5}, "structure": {"cell": {"a": 3.57, "b": 5.068, "c": 10.124}, "sites": [["Y", "1a", 0, 0, 0], ["Y", "1c", 0, 0, 0.5], ["Y", "2r", 0, 0.5, 0.2464], ["Zn", "1f", 0.5, 0.5, 0], ["Zn", "2s", 0.5, 0, 0.2517], ["Al", "1h", 0.5, 0.5, 0.5]], "relaxed_in": "r²SCAN", "before_relaxation": {"source": "a calculated one from the Alexandria database", "space_group": "Pmmm", "cell": {"a": 3.599, "b": 5.072, "c": 10.146}, "sites": [["Y", "1a", 0, 0, 0], ["Y", "1c", 0, 0, 0.5], ["Y", "2r", 0, 0.5, 0.2479], ["Zn", "1f", 0.5, 0.5, 0], ["Zn", "2s", 0.5, 0, 0.2509], ["Al", "1h", 0.5, 0.5, 0.5]]}}, "notes_on_the_results": {"notes": ["The relaxed crystal is itself among the listed phases, one from Alexandria.", "No lower state came from starting with parallel or opposed spins."]}, "run_times": {"relaxation_and_ground_state": ["The learned potential PET-MAD, first guess at the structure, which DFT may not use (8 atoms): 9 s on 4 vCPUs (Intel Xeon).", "r²SCAN single point, 11 runs (8 atoms): from 8 s (180 k-points, light settings) to 21 s (180 k-points, spin-polarised, light settings) on 4 vCPUs (AMD EPYC), summing to 2.4 min.", "r²SCAN single point, 4 runs (16 atoms, spin-polarised, light settings): from 10 s (105 k-points) to 16 s (96 k-points) on 16 vCPUs (AMD EPYC), summing to 48 s.", "r²SCAN relaxation (8 atoms, 216 k-points, 4 steps): 7 s on 16 vCPUs (AMD EPYC).", "r²SCAN single point with band energies (8 atoms, 240 k-points, bands at 228 k-points): 11 s on 16 vCPUs (Intel Xeon).", "Together these used 28 vCPU-minutes."]}}